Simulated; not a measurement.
{"formula": "La5Co2Cu5", "space_group": "C2/m", "property": "electric field gradients and quadrupole couplings", "method": {"name": "r²SCAN", "program": "dft", "known_error": "In our tests on 74 crystals, none a known magnet or with a U, 83 quadrupole couplings lay typically 10% from the measured ones, but small ones can be far off, and in four salts with nearly degenerate d orbitals Fe's Mössbauer splittings were mostly 1.6 to 3 times too large."}, "notes": ["The gradients are for atoms at rest. Vzz is the tensor's principal value of largest size. A coupling is the size of eQVzz/h, for the isotope's tabulated quadrupole moment Q (Stone, IAEA, INDC(NDS)-0833, 2021). A site's number counts its element's sites in the structure's order.", "At La1, La2, La3 and Co, a coarser mesh of k-points may change the gradient by up to a quarter, or by 0.04 × 10²¹ V/m² where it is small.", "The gradients are those of the magnetic state, whose order, uneven filling of the orbitals or slight distortion can give a site a gradient or an asymmetry that the structure's symmetry forbids. Where it makes a site's atoms differ, the largest is given. An NQR line leaves out the hyperfine field of that order, which would split it.", "The remaining notes are on the crystal's structure and ground state.", "r²SCAN puts the magnetic metals Cr, Fe and Co too low in energy beside many of their compounds, so one that has been made can seem unstable, most of all where that element is among its competing phases.", "r²SCAN can give a metal moments that are too large, or that the real one lacks, and can choose the wrong order."], "caution": "Some of these results are doubtful; see the notes after them.", "values": {"sites": {"La1": {"Vzz_1e21_V_per_m2": 4.97, "asymmetry": 0.27, "isotope": "139La", "quadrupole_coupling_size_MHz": 24.8, "highest_NQR_line_MHz": 5.26}, "La2": {"Vzz_1e21_V_per_m2": 13.5, "asymmetry": 0.03, "isotope": "139La", "quadrupole_coupling_size_MHz": 67.3, "highest_NQR_line_MHz": 14.4}, "La3": {"Vzz_1e21_V_per_m2": 9.16, "asymmetry": 0.08, "isotope": "139La", "quadrupole_coupling_size_MHz": 45.6, "highest_NQR_line_MHz": 9.77}, "Co": {"Vzz_1e21_V_per_m2": -2.4, "asymmetry": 0.96, "isotope": "59Co", "quadrupole_coupling_size_MHz": 24.4, "highest_NQR_line_MHz": 4.71}, "Cu1": {"Vzz_1e21_V_per_m2": -4.13, "asymmetry": 0.06, "Vzz_axis": "at 22° to its shortest bond (to Cu)", "isotope": "63Cu", "quadrupole_coupling_size_MHz": 22.0, "highest_NQR_line_MHz": 11.0}, "Cu2": {"Vzz_1e21_V_per_m2": 6.24, "asymmetry": 0.44, "Vzz_axis": "at 89° to its shortest bond (to Co)", "isotope": "63Cu", "quadrupole_coupling_size_MHz": 33.2, "highest_NQR_line_MHz": 17.1}, "Cu3": {"Vzz_1e21_V_per_m2": -2.82, "asymmetry": 0.51, "Vzz_axis": "along a", "isotope": "63Cu", "quadrupole_coupling_size_MHz": 15.0, "highest_NQR_line_MHz": 7.82}}}, "structure": {"cell": {"a": 14.902, "b": 4.259, "c": 11.083, "beta": 130.05}, "sites": [["La", "2a", 0, 0, 0], ["La", "4i", 0.3078, 0, 0.419], ["La", "4i", 0.3822, 0, 0.177], ["Co", "4i", 0.3955, 0, 0.7377], ["Cu", "2c", 0, 0, 0.5], ["Cu", "4i", 0.0654, 0, 0.3309], ["Cu", "4i", 0.2877, 0, 0.8368]], "relaxed_in": "r²SCAN", "starting_structure": "a calculated one from the Alexandria database"}, "ground_state": {"method": "r²SCAN", "program": "dft", "energy_above_hull_meV_per_atom": 118, "magnetic_order": "antiferromagnetic"}, "notes_on_the_results": {"notes": ["By Löwdin's projections, Cu1's d orbitals hold 9.75 electrons, and dxy + dx²−y² − (dxz + dyz)/2 − dz² is −0.01, with z along the axis of Vzz; Cu2's d orbitals hold 9.69 electrons, and dxy + dx²−y² − (dxz + dyz)/2 − dz² is 0.00, with z along the axis of Vzz; Cu3's d orbitals hold 9.71 electrons, and dxy + dx²−y² − (dxz + dyz)/2 − dz² is 0.00, with z along the axis of Vzz. These counts move charge from anions to cations, so they compare only between sites with like neighbours, and to about 0.03 electron. A positive imbalance makes Vzz more positive, but uneven p orbitals, which aren't counted, often outweigh it.", "Where the asymmetry is near 1, Vzz's sign and axis say little."]}, "run_times": {"this_property": ["r²SCAN single point with electric field gradients, 5 runs (12 atoms, spin-polarised): from 4.7 min (375 k-points) to 19 min (756 k-points) on 16 vCPUs (Intel Xeon), summing to 50 min.", "r²SCAN single point with electric field gradients (12 atoms, 756 k-points, spin-polarised): 13 min on 32 vCPUs (Intel Xeon).", "r²SCAN single point, 2 runs (12 atoms, 375 k-points, spin-polarised): 3.8 to 5.7 min each on 16 vCPUs.", "Together these used 23 vCPU-hours."]}}